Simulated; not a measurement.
{"formula": "VNi2Ir", "space_group": "I-4m2", "property": "Bader charges", "method": {"name": "r²SCAN, with Bader's analysis of the density", "program": "our DFT code", "known_error": "In our tests on over 100 crystals, our DFT code's and VASP's mean charges of an element differed by 0.01 e in the median, and by about 0.3 e at most, in perchlorates, where our DFT code's match a calculation with all the electrons."}, "notes": ["A Bader charge is not an oxidation state: in a salt it's usually smaller, and in an alloy it also counts how the atoms share the space.", "Our own script averages the atoms' charges, and gives any maximum of the density on a bond between two like atoms of a non-metal or metalloid to those atoms.", "Electrons between the atoms, as in an electride, count as an atom's unless the density has a maximum there.", "The values leave out spin–orbit coupling."], "structure": {"cell": {"a": 3.646, "c": 7.205}, "sites": [["V", "2a", 0, 0, 0], ["Ni", "2b", 0, 0, 0.5], ["Ni", "2c", 0, 0.5, 0.25], ["Ir", "2d", 0, 0.5, 0.75]], "relaxed_in": "r²SCAN", "starting_structure": "a calculated one from the Alexandria database"}, "values": {"mean_charges_e": {"V": 1.27, "Ni": -0.13, "Ir": -1.02}, "mean_basin_volumes_Å3": {"V": 8.8, "Ni": 10.9, "Ir": 17.4}}, "ground_state": {"method": "r²SCAN", "program": "our DFT code", "energy_above_hull_meV_per_atom": 1, "magnetic_order": "none"}, "run_times": {"this_property": ["Our DFT code, r²SCAN single point with Bader charges (4 atoms, 4,500 k-points): 35 s on 4 vCPUs (AMD EPYC)."]}}